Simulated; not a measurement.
{"formula": "K3Na2SnP3", "space_group": "Cmce", "property": "point defect", "of": {"defect": "Na on K's site", "site": ["K", "8f", 0, 0.2359, 0.1802]}, "method": {"name": "HSE06 supercell at one k-point, with the atoms held where r²SCAN+rVV10 left them after a search in PBEsol, and corrected for its size", "program": "VASP 6.6.1, with our DFT code for the band gap and the permittivities, and pydefect 0.10.1 for the correction", "known_error": "This sort of defect wasn't checked systematically, but donors' levels deeper than 0.1 eV were 0.3 eV from measured ones on average, and anion vacancies' 0.5 eV; it binds localised holes less deeply than our study in r²SCAN, by up to 2 eV in the widest gaps."}, "notes": ["Charges from +2 to −2 were calculated, in a supercell of 72 atoms whose images lie 10.5 Å apart. There, at one mean-value k-point, away from Γ, VASP relaxed 19 defect structures with PBEsol, and then, with r²SCAN+rVV10, the best at each charge that the defect held. A relaxation stops, often at its first step in the second functional, once it is predicted to gain under 4 meV more in the first or 8 meV in the second, and that gain is counted. One that runs out of steps may have up to 50 meV left. The size correction (after Kumagai and Oba) uses a static permittivity of 8.6 to 13.2 by axis. Of two sites it is on the one that is lowest at a charge of 0, by 0.07 eV in PBEsol. Its other charges were started only there, and on another site its levels may differ.", "VASP then ran HSE06 on four of the defect's structures and on the perfect cell, with the atoms held. Those are the states that were stable in r²SCAN or might become so, and the hybrid hasn't tested any other charge. The valence-band top is the perfect cell's highest level, moved by r²SCAN's step from its k-point to the true top, and the gap of 1.8 eV is HSE06's by our DFT code. These values leave out spin–orbit coupling, which hardly changes the ground state's gap.", "An electron that might trap itself beside it wasn't sought.", "The remaining notes are on the crystal's structure and ground state.", "The gap in r²SCAN+rVV10 is typically 20 to 30% too narrow, by our tests."], "caution": "Some of these results are doubtful; see the notes after them.", "structure": {"cell": {"a": 19.827, "b": 6.617, "c": 14.904}, "sites": [["K", "8f", 0, 0.2359, 0.1802], ["K", "16g", 0.1673, 0.228, 0.8239], ["Na", "8d", 0.0808, 0, 0], ["Na", "8d", 0.2446, 0, 0], ["Sn", "8d", 0.4114, 0, 0], ["P", "8f", 0, 0.2043, 0.407], ["P", "16g", 0.1583, 0.2205, 0.604]], "relaxed_in": "r²SCAN+rVV10", "starting_structure": "a calculated one from the Materials Project"}, "values": {"stable_charges": null, "transition_levels": null}, "ground_state": {"method": "r²SCAN+rVV10", "program": "our DFT code", "energy_above_hull_meV_per_atom": 0, "magnetic_order": "none"}, "notes_on_the_results": {"notes": ["Its levels in HSE06 aren't settled, since not every run finished soundly.", "Counting from the valence-band top, the study from r²SCAN+rVV10's energies, in the same gap, has (+1/0) at 0.11 eV. That study's energy at a charge of +1 isn't plain r²SCAN's, whose self-interaction tends to spread a carrier. The trapped hole's energy is taken from its orbital, as calculated in the same structure without that carrier.", "These further numbers aren't settled. A state at a charge of +1 isn't counted, since some of the charge is in a band. If it is counted, then by HSE06's own states, at +2, +1 and 0, (+1/0) lies 0.06 eV inside the valence band, and (+2/0) lies 0.02 eV above the valence-band top. The energy of so spread a hole depends on the cell. At its one k-point, the perfect crystal's highest filled level lies 0.09 eV below the valence-band top, and the hole gains up to 0.07 eV by exchange with itself."]}, "run_times": {"this_property": ["Our DFT code, r²SCAN single point (36 atoms, 12 k-points): 25 s on 4 vCPUs (AMD EPYC).", "Our DFT code, r²SCAN single point (36 atoms, 48 k-points): 17 s on 16 vCPUs (AMD EPYC).", "Our DFT code, r²SCAN single point with band energies, 3 runs (36 atoms): from 10 s (24 k-points, bands at 4 k-points) to 27 s (12 k-points, bands at 59 k-points) on 16 vCPUs (AMD EPYC), summing to 57 s.", "Our DFT code, HSE06 single point with band energies (36 atoms, 6 k-points, bands at 2 k-points): 2.8 min on 32 vCPUs (Intel Xeon).", "Our DFT code, r²SCAN DFPT Γ-point phonons, permittivity and Born charges with their ground state (36 atoms, 16 k-points, further k-points of its own for the field's response): 3.0 min on 16 vCPUs (AMD EPYC).", "pydefect, finite-size charge corrections, 24 runs: 2 to 6 s each on 4 vCPUs (AMD EPYC), summing to 59 s.", "Its runs, timed or not, include those on the perfect crystal, and the semilocal search for the defect's structures."]}}